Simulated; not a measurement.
{"material": "amorphous SiO₂/largely crystalline HfO₂ with an oxide layer of 50% C and 50% Ta", "family": "dipole layers between amorphous silica and largely crystalline hafnia", "design": {"dopant": "Ta", "codopant": "C", "share": 50}, "added_cations_1e14_per_cm2": {"C": 3.63, "Ta": 3.63}, "method": "Learned potentials made this structure. NEP89 quenched the two films, and PET-MAD relaxed them, and then, with every mass set to 25 u, melted the middle of the stack at 5000 K, held it at 3200 K for 4.5 ps, cooled it to 1400 K in 9 ps and then to 100 K, and relaxed it. r²SCAN at 500 eV (PAW, Γ point, dipole correction) then relaxed it for up to 12 steps, towards 0.12 eV/Å. Atoms tagged 0 stayed where the potentials put them, and those tagged 2 moved as one body. The undoped stacks' and crystalline oxides' values were calculated beforehand in the DFT code, with the same PAW files. A threshold shift is the vacuum step of a blank, which is the same stack with a layer of HfO₂, less this stack's. In trials with C alone, no chain of bonds joined the silica to the hafnia in 12 of 16 cells. The shift of such a cell is that of two separate faces with the oxide between them, and not of a bonded gate stack. About half of the carbon was free CO₂.", "check_against_measurements": "This method missed its check: for six elements, differences between mean shifts were 0.32 V off, where 0.25 was allowed and predicting no change gives 0.44. That supports a large change's direction, and not its size. The other quantities are unchecked.", "limits": "There is no silicon channel, gate metal or fixed charge, and the layer was put at the interface by hand. The potentials have no explicit long-range electrostatics. PET-MAD's energies favour large dipoles more than r²SCAN's do, so it probably exaggerates differences between layers. The slab's free faces can set its gap. The melt's height is fixed by an assumed volume for each oxide, which the added thickness mostly repeats.", "note": "This is one small glass. Its step scatters from glass to glass by 0.6 to 1.2 V, depending on the layer, so only the mean of many is a prediction. A state's shares are as the DFT code divides it among the atoms, and another division would give other shares.", "zero_of_the_shifts": "The blank only adds HfO₂ to HfO₂, which should shift nothing, yet its vacuum step lies 0.26 ± 0.05 V from that of the stack with no layer, for an unknown cause. So the zero of these shifts is unsure by about that much, and those from the blank were mostly more negative than the measured ones.", "threshold_shift_of_all_cells_V": {"mean": -0.28, "standard_error": 0.088, "cells": 122, "mean_from_the_stack_with_no_layer": -0.017}, "r2SCAN": {"vacuum_step_hafnia_less_silica_eV": -1.012, "slab_gap_eV": 3.903, "highest_filled_state_shares": {"Si": 0.0, "O": 0.96, "Hf": 0.04, "C": 0.0, "Ta": 0.0}, "lowest_empty_state_shares": {"Si": 0.02, "O": 0.35, "Hf": 0.01, "C": 0.04, "Ta": 0.58}, "threshold_shift_V": -1.293, "largest_force_left_eV_per_angstrom": 0.582, "dopants": {"C": {"effective_coordination_number": 2.23, "oxygen_bond_angstrom": 1.194, "share_of_its_oxygens_on_Si": 0.11, "share_of_its_oxygens_on_Hf": 0.0}, "Ta": {"effective_coordination_number": 4.68, "oxygen_bond_angstrom": 1.907, "share_of_its_oxygens_on_Si": 0.41, "share_of_its_oxygens_on_Hf": 0.29}}, "Si_O_Si_bridges": 43, "oxygens_on_one_Si": 10, "O_O_bonds": 0}, "structure_from_the_learned_potentials": {"cell_angstrom": [10.5, 10.5, 30.0], "elements": "Si O Si Si Si O O Si O O Si O O O O O Si O Si O O O O Si O Si Si O O O O Si O O O Si Si Si O O O Si Si Si Si O Si O O O O O O Si O O Si O O O O O O O O O Si O O Si O O Hf Hf O O O O Hf O Hf O O O O O O O Hf O O O O Hf Hf O O O Hf Hf O O Hf Hf O O O Hf O O O O O O O Hf Hf O Hf O O O O O O O O Hf O Hf O Hf Hf O O Hf O Hf O Hf O Hf Hf O O C O O O O C O O O O C O O Ta O O Ta O O O O Ta C O Ta", "tags": "00010100000110000111010101100011010000111011011010101100001101001110101121222121112211121121222212212221221122112221221111221112121121122122111111111111111111111111111111", "positions_angstrom": [[4.517, 4.554, 6.178], [3.075, 4.313, 6.872], [4.161, 9.939, 6.196], [5.27, 0.182, 11.048], [8.043, 7.101, 6.261], [0.299, 2.236, 12.636], [4.951, 3.144, 5.522], [3.866, 0.668, 8.676], [1.1, 3.578, 8.538], [8.564, 9.489, 8.627], [5.426, 1.963, 6.539], [8.424, 0.174, 11.158], [8.295, 2.65, 12.264], [9.339, 2.092, 8.267], [1.422, 2.11, 6.431], [8.844, 5.83, 5.665], [1.598, 0.598, 7.012], [4.541, 9.599, 11.999], [1.015, 1.025, 13.42], [4.117, 3.716, 13.706], [9.036, 8.365, 6.323], [6.913, 7.11, 17.657], [6.899, 2.22, 7.104], [9.208, 6.19, 12.664], [2.257, 0.732, 8.49], [6.909, 6.766, 10.956], [7.79, 9.64, 10.037], [7.51, 6.721, 7.759], [4.508, 1.939, 7.893], [8.569, 0.456, 6.37], [2.149, 8.612, 12.544], [0.735, 8.552, 13.362], [5.689, 4.797, 7.285], [2.989, 8.629, 16.868], [2.621, 10.382, 5.976], [6.006, 6.187, 8.057], [9.541, 4.578, 6.38], [8.461, 1.982, 6.885], [5.937, 6.887, 12.305], [6.017, 6.197, 9.705], [10.274, 7.437, 12.645], [9.264, 9.726, 7.16], [2.49, 5.312, 17.19], [1.463, 8.06, 16.451], [1.624, 3.633, 6.985], [0.169, 10.108, 13.374], [7.718, 1.163, 12.263], [5.227, 0.574, 5.724], [4.086, 0.879, 10.237], [0.638, 4.596, 6.121], [9.942, 4.746, 12.83], [5.017, 7.252, 7.337], [6.126, 1.182, 11.977], [3.194, 9.812, 12.89], [9.304, 4.631, 8.014], [4.519, 5.859, 5.187], [5.155, 7.275, 5.71], [0.322, 10.137, 7.204], [7.613, 8.189, 10.684], [2.41, 0.727, 12.633], [6.736, 7.377, 5.326], [8.191, 6.569, 13.864], [4.384, 8.617, 5.289], [4.37, 9.854, 7.835], [1.114, 8.179, 14.875], [9.902, 3.553, 10.478], [9.76, 3.321, 12.066], [8.979, 3.137, 5.863], [9.172, 7.148, 16.228], [10.008, 3.449, 8.899], [6.085, 5.683, 15.195], [4.004, 5.815, 17.081], [3.701, 2.761, 23.292], [1.945, 6.363, 20.699], [8.944, 1.35, 22.807], [3.703, 1.389, 24.767], [1.954, 3.879, 22.99], [3.844, 10.442, 20.623], [0.202, 2.764, 23.288], [6.918, 10.338, 20.474], [5.457, 1.149, 20.749], [0.388, 2.501, 20.987], [5.45, 1.35, 22.806], [3.699, 6.648, 24.738], [3.587, 9.887, 14.431], [0.228, 7.71, 21.127], [5.329, 7.812, 19.411], [1.956, 9.136, 22.978], [5.422, 6.361, 20.733], [5.146, 9.751, 17.937], [7.202, 4.209, 24.811], [0.332, 5.144, 20.723], [3.698, 4.206, 24.813], [0.205, 8.019, 23.259], [5.45, 5.357, 24.376], [8.95, 3.876, 22.996], [9.049, 7.524, 19.18], [3.707, 9.445, 24.797], [8.954, 0.094, 24.384], [0.166, 8.962, 19.324], [5.449, 3.877, 23.001], [0.204, 4.209, 24.805], [7.204, 8.015, 23.263], [3.782, 3.666, 19.572], [0.201, 6.649, 24.73], [5.447, 6.604, 22.784], [3.669, 2.473, 21.192], [9.034, 6.222, 20.666], [5.459, 9.133, 22.981], [1.954, 6.608, 22.78], [1.244, 1.524, 14.969], [3.651, 5.179, 20.919], [7.199, 1.391, 24.768], [0.206, 9.446, 24.797], [0.203, 1.39, 24.758], [8.783, 0.867, 20.604], [3.706, 8.016, 23.26], [7.199, 6.649, 24.739], [7.235, 3.712, 19.4], [3.613, 7.756, 21.157], [0.404, 8.845, 17.322], [6.956, 4.139, 17.393], [8.946, 6.605, 22.781], [7.208, 9.446, 24.802], [8.996, 4.796, 19.122], [2.103, 4.876, 18.742], [0.127, 10.484, 20.826], [1.953, 5.357, 24.369], [1.977, 7.611, 19.166], [7.199, 2.763, 23.294], [6.263, 0.065, 15.319], [7.297, 8.595, 19.186], [8.951, 5.357, 24.371], [2.369, 2.304, 18.954], [7.268, 7.697, 21.057], [5.456, 0.095, 24.385], [1.957, 1.352, 22.805], [0.055, 3.533, 19.29], [8.954, 9.134, 22.979], [1.957, 0.095, 24.383], [7.82, 0.674, 13.853], [1.946, 1.038, 20.592], [3.58, 8.912, 19.271], [7.189, 5.172, 20.85], [8.231, 5.907, 11.368], [4.12, 4.328, 10.444], [6.199, 2.938, 14.357], [3.409, 0.912, 16.629], [0.325, 2.454, 17.54], [2.488, 3.858, 16.396], [9.389, 6.015, 16.19], [1.899, 10.152, 19.123], [9.596, 4.875, 16.138], [5.278, 8.14, 15.327], [5.429, 2.466, 19.223], [7.054, 10.245, 14.402], [7.232, 9.068, 13.927], [8.862, 9.99, 19.049], [1.904, 2.094, 16.654], [4.999, 3.673, 10.821], [3.25, 4.988, 10.06], [5.944, 5.657, 17.139], [7.168, 2.399, 21.182], [1.486, 6.421, 16.636], [6.25, 10.136, 9.877], [8.827, 2.33, 19.276], [6.404, 7.195, 14.133], [5.163, 3.327, 14.022], [5.379, 5.025, 19.092], [4.43, 9.749, 16.177]]}, "structure_after_r2SCAN": {"cell_angstrom": [10.5, 10.5, 30.0], "elements": "Si O Si Si Si O O Si O O Si O O O O O Si O Si O O O O Si O Si Si O O O O Si O O O Si Si Si O O O Si Si Si Si O Si O O O O O O Si O O Si O O O O O O O O O Si O O Si O O Hf Hf O O O O Hf O Hf O O O O O O O Hf O O O O Hf Hf O O O Hf Hf O O Hf Hf O O O Hf O O O O O O O Hf Hf O Hf O O O O O O O O Hf O Hf O Hf Hf O O Hf O Hf O Hf O Hf Hf O O C O O O O C O O O O C O O Ta O O Ta O O O O Ta C O Ta", "tags": "00010100000110000111010101100011010000111011011010101100001101001110101121222121112211121121222212212221221122112221221111221112121121122122111111111111111111111111111111", "positions_angstrom": [[4.517, 4.554, 6.178], [3.075, 4.313, 6.872], [4.161, 9.939, 6.196], [5.293, -0.077, 10.962], [8.043, 7.101, 6.261], [0.306, 1.627, 12.291], [4.951, 3.144, 5.522], [3.866, 0.668, 8.676], [1.1, 3.578, 8.538], [8.564, 9.489, 8.627], [5.426, 1.963, 6.539], [8.406, -0.15, 11.258], [8.308, 2.243, 12.367], [9.339, 2.092, 8.267], [1.422, 2.11, 6.431], [8.844, 5.83, 5.665], [1.598, 0.598, 7.012], [4.584, 9.174, 11.678], [0.999, 0.355, 13.014], [3.08, 3.378, 13.186], [9.036, 8.365, 6.323], [7.021, 6.042, 17.277], [6.899, 2.22, 7.104], [9.316, 5.706, 12.504], [2.257, 0.732, 8.49], [7.004, 6.502, 10.899], [7.817, 9.418, 10.046], [7.51, 6.721, 7.759], [4.508, 1.939, 7.893], [8.569, 0.456, 6.37], [2.313, 7.971, 12.306], [0.858, 7.874, 13.032], [5.689, 4.797, 7.285], [2.946, 7.648, 16.47], [2.621, 10.382, 5.976], [6.006, 6.187, 8.057], [9.541, 4.578, 6.38], [8.461, 1.982, 6.885], [6.071, 6.548, 12.262], [6.016, 6.058, 9.678], [10.449, 6.823, 12.198], [9.264, 9.726, 7.16], [2.667, 4.338, 16.821], [1.452, 7.019, 16.083], [1.624, 3.633, 6.985], [0.235, 9.404, 12.983], [7.661, 0.778, 12.383], [5.227, 0.574, 5.724], [4.179, 0.805, 10.226], [0.638, 4.596, 6.121], [9.963, 4.242, 12.824], [5.017, 7.252, 7.337], [6.086, 0.817, 12.038], [3.295, 9.212, 12.662], [9.304, 4.631, 8.014], [4.519, 5.859, 5.187], [5.155, 7.275, 5.71], [0.322, 10.137, 7.204], [7.714, 7.914, 10.599], [2.468, 0.101, 12.373], [6.736, 7.377, 5.326], [8.472, 6.258, 13.772], [4.384, 8.617, 5.289], [4.37, 9.854, 7.835], [1.088, 7.348, 14.535], [9.84, 3.346, 10.467], [9.769, 2.847, 12.007], [8.979, 3.137, 5.863], [9.327, 5.047, 16.056], [10.008, 3.449, 8.899], [6.335, 4.881, 14.804], [4.176, 4.767, 16.475], [3.727, 1.357, 22.97], [2.016, 5.077, 20.335], [8.97, -0.054, 22.485], [3.729, -0.015, 24.444], [1.98, 2.475, 22.668], [3.833, 9.152, 20.438], [0.228, 1.36, 22.965], [6.951, 9.03, 20.194], [5.486, -0.136, 20.4], [0.21, 1.093, 20.748], [5.476, -0.054, 22.484], [3.725, 5.245, 24.415], [3.738, 9.196, 14.189], [0.279, 6.319, 20.807], [5.385, 6.626, 19.069], [1.982, 7.732, 22.656], [5.471, 5.1, 20.369], [4.984, 8.828, 17.814], [7.228, 2.806, 24.488], [0.448, 3.778, 20.298], [3.724, 2.803, 24.49], [0.231, 6.615, 22.936], [5.476, 3.953, 24.054], [8.976, 2.472, 22.673], [9.114, 6.233, 18.905], [3.734, 8.041, 24.474], [8.98, -1.31, 24.062], [0.221, 7.684, 19.034], [5.476, 2.473, 22.678], [0.23, 2.805, 24.483], [7.23, 6.612, 22.94], [3.818, 2.461, 19.272], [0.227, 5.245, 24.408], [5.473, 5.2, 22.462], [3.726, 1.149, 20.855], [9.109, 4.869, 20.325], [5.485, 7.73, 22.659], [1.98, 5.205, 22.458], [1.187, 0.739, 14.576], [3.749, 3.856, 20.668], [7.225, -0.013, 24.446], [0.232, 8.043, 24.474], [0.23, -0.014, 24.435], [8.825, -0.417, 20.327], [3.732, 6.612, 22.938], [7.225, 5.245, 24.417], [7.248, 2.445, 18.982], [3.671, 6.412, 20.816], [0.33, 7.617, 17.011], [7.054, 3.017, 16.979], [8.972, 5.201, 22.459], [7.234, 8.042, 24.479], [9.051, 3.487, 18.758], [2.479, 3.941, 18.395], [0.17, 9.131, 20.551], [1.979, 3.953, 24.047], [1.999, 6.45, 18.87], [7.225, 1.359, 22.971], [6.152, -0.558, 15.344], [7.393, 7.332, 18.939], [8.977, 3.953, 24.049], [2.123, 1.358, 18.871], [7.302, 6.341, 20.746], [5.483, -1.309, 24.063], [1.984, -0.051, 22.483], [0.027, 2.127, 19.029], [8.98, 7.73, 22.657], [1.983, -1.309, 24.06], [7.692, 0.261, 13.956], [1.958, -0.225, 20.32], [3.621, 7.714, 19.044], [7.207, 3.851, 20.442], [8.263, 5.529, 11.251], [4.349, 4.099, 10.687], [4.818, 2.282, 14.28], [3.229, -0.046, 16.499], [0.259, 1.082, 17.258], [2.444, 2.865, 16.113], [9.624, 3.97, 15.739], [1.941, 8.981, 18.814], [9.928, 2.889, 15.421], [5.404, 7.372, 15.263], [5.447, 1.252, 18.89], [6.995, 9.723, 14.441], [7.292, 8.594, 13.936], [8.91, 8.724, 18.765], [1.796, 1.119, 16.286], [5.293, 3.583, 11.136], [3.411, 4.617, 10.239], [6.088, 4.569, 16.731], [7.178, 1.071, 20.856], [1.621, 5.39, 16.214], [6.303, 9.927, 9.811], [8.779, 1.016, 18.936], [6.617, 6.584, 14.07], [3.956, 2.834, 13.727], [5.385, 3.866, 18.647], [4.379, 8.869, 16.026]]}, "run_times": ["melt and quench of 2 cells with the learned potential PET-MAD, 64 runs (170 atoms): 2,721 to 7,234 s each on 4 vCPUs (AMD EPYC, Intel Xeon).", "r²SCAN relaxation, 125 runs (170 atoms): 143 to 1,451 s each on 16 vCPUs (AMD EPYC, Intel Xeon).", "HSE06 single point, 4 runs (170 atoms): 526 to 774 s each on 16 vCPUs (AMD EPYC, Intel Xeon)."]}